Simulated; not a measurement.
{"formula": "InTa(PO4)2(SO4)", "space_group": "Cc", "property": "point defect", "of": {"defect": "Cl on O's site", "site": ["O", "4a", 0.4443, 0.4489, 0.3622]}, "method": {"name": "HSE06 supercell at one k-point, with the atoms held where r²SCAN left them after a search in PBEsol, and corrected for its size", "program": "VASP 6.6.1, with our DFT code for the band gap and the permittivities, and pydefect 0.10.1 for the correction"}, "notes": ["In such a compound of Ta, HSE06's gap may be too wide as well as too narrow, and the levels' depths err with it.", "The remaining notes are on the crystal's structure and ground state.", "In a wide-gap oxide of Ti, V, Nb, Ta, Mo or W, the gap in r²SCAN is typically 0 to 15% below the measured edge of absorption, by our tests."], "caution": "Some of these results are doubtful; see the notes after them.", "values": {"host_band_gap_eV": 5.04, "stable_charges": [1, -1], "transition_levels": [{"charges": "+1/-1", "above_valence_band_eV": 4.07, "below_conduction_band_eV": 0.97}]}, "structure": {"cell": {"a": 14.635, "b": 8.496, "c": 9.374, "beta": 121.42}, "sites": [["In", "4a", 0.0069, 0.2463, 0.0179], ["Ta", "4a", 0.2061, 0.2586, 0.6148], ["P", "4a", 0.1078, 0.4658, 0.8152], ["P", "4a", 0.4628, 0.3917, 0.8137], ["S", "4a", 0.2503, 0.0971, 0.3188], ["O", "4a", 0.0242, 0.4351, 0.1765], ["O", "4a", 0.0646, 0.3398, 0.8747], ["O", "4a", 0.0559, 0.1979, 0.4676], ["O", "4a", 0.1796, 0.2073, 0.1891], ["O", "4a", 0.1889, 0.4276, 0.4662], ["O", "4a", 0.1786, 0.3861, 0.7544], ["O", "4a", 0.2391, 0.1082, 0.4679], ["O", "4a", 0.2198, 0.0679, 0.7569], ["O", "4a", 0.3599, 0.122, 0.363], ["O", "4a", 0.3593, 0.2899, 0.7534], ["O", "4a", 0.4443, 0.4489, 0.3622], ["O", "4a", 0.4864, 0.4011, 0.6762]], "relaxed_in": "r²SCAN", "starting_structure": "a calculated one from the Materials Project"}, "ground_state": {"method": "r²SCAN", "program": "our DFT code", "energy_above_hull_meV_per_atom": 40, "magnetic_order": "none"}, "notes_on_the_results": {"notes": ["Charges from +1 to −1 were calculated, in a supercell of 102 atoms whose images lie 9.4 Å apart. There, at one mean-value k-point, away from Γ, VASP relaxed 13 defect structures with PBEsol, and then, with r²SCAN, the best at each charge that the defect held. A relaxation stops, often at its first step in the second functional, once it is predicted to gain under 4 meV more in the first or 8 meV in the second, and that gain is counted. One that runs out of steps may have up to 50 meV left. The size correction (after Kumagai and Oba) uses a static permittivity of 7.8 to 9.2 by axis. Of three sites it is on the one that is lowest at a charge of +1, by 0.15 and 0.82 eV in PBEsol. Its other charges were started only there, and on another site its levels may differ. Of the twelve sites that O has, only three were calculated.", "VASP then ran HSE06 on three of the defect's structures and on the perfect cell, with the atoms held. Those are the states that were stable in r²SCAN or might become so, and the hybrid hasn't tested any other charge. The valence-band top is the perfect cell's highest level, moved by r²SCAN's step from its k-point to the true top, and the gap of 5.0 eV is HSE06's by our DFT code. These values leave out spin–orbit coupling, which narrows the ground state's gap by 0.06 eV.", "As the Fermi level rises through the gap, the defect's charge goes from +1 to −1. (+1/−1) lies 4.07 eV above the valence-band top and 0.97 eV below the conduction-band bottom. It takes more than one electron at once (negative U), and there the charge 0 lies 0.27 eV higher.", "Counting from the valence-band top, the study from r²SCAN's energies, in the same gap, has (+1/0) at 3.74 eV; (0/−1) unsettled at 4.13 eV. That study's energy at a charge of 0 isn't plain r²SCAN's, whose self-interaction tends to spread a carrier. The trapped electron's energy is taken from its orbital, as calculated in the same structure without that carrier.", "At a charge of +1, it has 1 P at 2.06 Å and 1 In at 2.67 Å, where O had 1 P at 1.50 Å and 1 In at 2.08 Å, and lies 0.7 Å off the site. At a charge of −1, it has 1 In at 2.50 Å and 1 O at 2.98 Å, where O had 1 P at 1.50 Å, 1 In at 2.08 Å and 1 O at 3.04 Å (of which 1 P is now 3.20 Å away), and lies 2.3 Å off the site.", "With self-interaction taken out, the study in r²SCAN traps an electron 1.30 eV from the conduction-band bottom, at a charge of 0. Methods can differ by half an eV or more on such a carrier, even on one structure.", "At a charge of −1 it has moved so far that it is really an interstitial beside a vacancy. Only the nearest neighbours are listed, so longer bonds may be left out.", "The remaining notes are on the crystal's structure and ground state.", "The crystal's relaxation moved far from the starting structure."], "on_the_method": {"known_error": "Twenty donors' levels were 0.13 eV from measured ones on average, but the eight deeper than 0.1 eV were 0.3 off and the worst 1.2."}}, "run_times": {"this_property": ["Our DFT code, r²SCAN single point (34 atoms, 24 k-points): 43 s on 4 vCPUs (Intel Xeon).", "Our DFT code, HSE06 single point with band energies (34 atoms, 16 k-points, bands at 1 k-point): 4.8 min on 16 vCPUs (Intel Xeon).", "Our DFT code, r²SCAN single point with band energies (34 atoms, 36 k-points, bands at 4 k-points): 12 s on 16 vCPUs (Intel Xeon).", "Our DFT code, r²SCAN DFPT Γ-point phonons, permittivity and Born charges with their ground state (34 atoms, 24 k-points, further k-points of its own for the field's response): 6.3 min on 16 vCPUs (Intel Xeon).", "pydefect, finite-size charge corrections, 18 runs: 2 to 4 s each on 4 vCPUs, summing to 44 s.", "Its runs, timed or not, include those on the perfect crystal, and the semilocal search for the defect's structures."]}}